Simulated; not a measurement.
{"formula": "CuAlTeS", "space_group": "Cc", "property": "point defect", "of": {"defect": "F on Te's site"}, "method": {"name": "HSE06 supercell at one k-point, with the atoms held where r²SCAN left them after a search in PBEsol, and corrected for its size", "program": "VASP 6.6.1, with our DFT code for the band gap and the permittivities, and pydefect 0.10.1 for the correction"}, "notes": ["Charges from +1 to −1 were calculated, in a supercell of 48 atoms whose images lie 10.5 Å apart. There, at one mean-value k-point, away from Γ, VASP relaxed eleven defect structures with PBEsol, and then, with r²SCAN, the best at each charge that the defect held. A relaxation stops, often at its first step in the second functional, once it is predicted to gain under 4 meV more in the first or 8 meV in the second, and that gain is counted. One that runs out of steps may have up to 50 meV left. The size correction (after Kumagai and Oba) uses a static permittivity of 9.3 to 9.8 by axis.", "Only the nearest neighbours are listed, so longer bonds may be left out.", "The remaining notes are on the crystal's structure and ground state.", "r²SCAN puts Cu's and Ag's filled d levels too high, so such a compound's gap is typically 0.6 to 1.1 eV too narrow, and can close."], "caution": "Some of these results are doubtful; see the notes after them.", "values": {"host_band_gap_eV": 2.48, "stable_charges": [1, -1], "transition_levels": [{"charges": "+1/-1", "above_valence_band_eV": 1.48, "below_conduction_band_eV": 1.0}]}, "structure": {"cell": {"a": 8.003, "b": 8.001, "c": 6.83, "beta": 124.73}, "sites": [["Cu", "4a", 0, 0.1511, 0], ["Al", "4a", 0.0449, 0.3941, 0.4986], ["Te", "4a", 0.148, 0.121, 0.7497], ["S", "4a", 0.15, 0.3788, 0.249]], "relaxed_in": "r²SCAN", "starting_structure": "a calculated one from the Open Quantum Materials Database"}, "ground_state": {"method": "r²SCAN", "program": "our DFT code", "energy_above_hull_meV_per_atom": 45, "magnetic_order": "none"}, "notes_on_the_results": {"notes": ["VASP then ran HSE06 on three of the defect's structures and on the perfect cell, with the atoms held. Those are the states that were stable in r²SCAN or might become so, and the hybrid hasn't tested any other charge. The valence-band top is the perfect cell's highest level, moved by r²SCAN's step from its k-point to the true top, and the gap of 2.5 eV is HSE06's by our DFT code. These values leave out spin–orbit coupling, which narrows the ground state's gap by 0.02 eV.", "As the Fermi level rises through the gap, the defect's charge goes from +1 to −1. (+1/−1) lies 1.48 eV above the valence-band top and 1.00 eV below the conduction-band bottom. It takes more than one electron at once (negative U), and there the charge 0 lies 0.21 eV higher.", "Counting from the valence-band top, the study from r²SCAN's energies, in the same gap, has (+1/−1) at 1.51 eV.", "At a charge of +1, it has 2 Al at 1.87 to 1.90 Å, where Te had 2 Cu at 2.59 Å and 2 Al at 2.61 Å (of which 2 Cu are now 3.86 to 3.96 Å away), and lies 1.2 Å off the site. At a charge of −1, it has 1 Al at 1.70 Å and 1 Cu at 2.54 Å, where Te had 2 Cu at 2.59 Å and 2 Al at 2.61 Å (of which 1 Cu is now 3.66 Å away and 1 Al is now 3.35 Å away), and lies 1.2 Å off the site, and one Al atom has moved 1.1 Å towards the defect's site.", "HSE06 often makes so wide a gap too narrow, by a few tenths of an eV or, in the widest, by over 2 eV, so levels may lie further from one edge or both than is given, and one just inside the true gap may be missed."], "on_the_method": {"known_error": "Twenty donors' levels were 0.13 eV from measured ones on average, but the eight deeper than 0.1 eV were 0.3 off and the worst 1.2."}}, "run_times": {"this_property": ["Our DFT code, r²SCAN single point (8 atoms, 60 k-points): 6 s on 4 vCPUs (AMD EPYC 9R45).", "Our DFT code, HSE06 single point with band energies (8 atoms, 60 k-points, bands at 2 k-points): 96 s on 16 vCPUs (Intel Xeon).", "Our DFT code, r²SCAN single point with band energies (8 atoms, 5×5×5 k-mesh, bands at 4 k-points): 8 s on 4 vCPUs (AMD EPYC 9R45).", "Our DFT code, r²SCAN DFPT Γ-point phonons, permittivity and Born charges with their ground state (8 atoms, 80 k-points, 288-point k-mesh for the density and further k-points of its own for the field's response): 86 s on 16 vCPUs (AMD EPYC).", "pydefect, finite-size charge corrections, 12 runs: 2 s each on 4 vCPUs (AMD EPYC), summing to 24 s.", "Its runs, timed or not, include those on the perfect crystal, and the semilocal search for the defect's structures."]}}